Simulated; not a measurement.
{"film": "amorphous In–Ga–Sn–Zn oxide (In:Ga:Sn:Zn = 2:1:1:2)", "defect": "one H in an oxygen vacancy", "series": "Single H atoms in oxygen vacancies in amorphous In–Ga–Sn–Zn oxide (In:Ga:Sn:Zn = 2:1:1:2), from site to site", "method": "Plane-wave PAW DFT in our DFT code, at the one k-point (¼, ¼, ¼) and at the film's own fixed lattice. r²SCAN found the structures, with the middle of a smooth cutoff at 330 eV in the searches and then at 540 eV. HSE06, DD-PBE0 and HISS are single points at those structures, at 510 eV. DD-PBE0 has 1/ε∞ = 0.259 of exact exchange, by the film's calculated ε∞, and HISS is a double range-separated hybrid. An even number of electrons was relaxed without spin, and then tested for a lower magnetic state in r²SCAN, but in the hybrids only at saddles with a narrow gap. \"HSE06, relaxed\" is no single point, but has each structure converged again in HSE06. At each charge DFT relaxed starting structures about the site, and for a full shell that stayed there a learned potential proposed more. The lowest form at the site was taken, which needn't be the lowest in the cell. Where hops were searched, it then settled, step by step, into any lower minimum that it reaches with its electrons kept, either over less than 0.2 eV or, if that minimum is no hop away, by a way no higher than its lowest hop. Values are for the settled form unless they say otherwise. Only forms with the H on metal were searched, and a hydroxyl beside trapped electrons may lie lower, as one did by 1.1 eV in r²SCAN in a cell of amorphous SnO₂. Further electrons count as the defect's if a metal within 4.2 Å of the H has a good share of them, so their trap may be a new bond beside it. Some starts at −1 moved metals, an O or the H by 1 to 3 Å to make room for one, and how fast such a form arises is unknown. The learned potential followed up only the first round of those starts, and only where that gave a new or lower form. A formation energy has the Fermi level at the conduction edge, counts O from ½O₂ and H from ½H₂ at rest, and has Kumagai and Oba's correction for a charge's images. A level (q/q′) is the Fermi level at which those charges tie. Levels are counted from the same method's conduction edge in the perfect cell, with its atoms at rest, so a negative one is in the gap and a positive one in the band. That edge is at Γ, from a 2×2×2 mesh. Electrons that spread over more than a quarter of the atoms are the band's, and give no value. Atoms' shares and charges, lengths and harmonic wavenumbers are r²SCAN's. A free energy adds the ideal gas and three modes for each atom that comes or goes, and no other change in the film's vibrations or edges. To see whether the glass itself had relaxed, each full shell's form was undone, with any missing O put back in the best of up to 25 holes. A form one hop away wasn't, and may include such a gain. It's the end of one of the lowest few hops, and others may end lower. A metal counts as bonded to O and to H within 2.65 and 2.45 Å for In, 2.35 and 2.2 Å for Ga, 2.6 and 2.35 Å for Sn and 2.5 and 2.25 Å for Zn. A bond to O is broken or made if it passes that by 0.15 Å on both sides. Coordinates are in Å from the O, the vacant site, the H or the middle of two H.", "film's_making": "The film is modelled by 6 cubic and periodic cells of 145 atoms, with no surface and no hydrogen of their own. They're fully oxidised (In at +3, Ga at +3, Sn at +4, Zn at +2), so no cation dopes them, and they have no carriers. A learned potential cooled each from a melt, at 30 K/ps from 1,900 to 700 K, at no pressure. Its cations began mixed at random, and cells so small can't show whether they would separate. 1 more of this film's cells was dropped for beginning to crystallise. r²SCAN relaxed the cells to zero pressure, though a cube keeps a shear stress, mostly of 1 to 2 GPa, and aged them: it put a vacancy (neutral, and +2) or a proton at each O, or a hydride beside each metal atom, relaxed, undid that and relaxed again, and kept forms that were over 0.04 eV lower with no O–O or metal–metal bond. A wider search can still find lower ones. A sputtered or ALD film isn't made so, and its structure may differ.", "known_errors": "A random sample of defects was repeated, across some tens of amorphous oxides of In or Sn with various other cations. At the same structures, 34 r²SCAN levels differed in VASP by 0.03 eV, and 70 formation energies by 0.05 (root mean squares; 2 and 4% of the gap). From each method's conduction edge, 136 levels lay on average 0.53 eV higher in r²SCAN than in the RPA with G₀W₀'s edge, and 0.38 higher in HSE06 (20 and 14% of G₀W₀'s gap). DD-PBE0's and HISS's differed from the RPA's by 2 and 4% of it (root mean squares), though their gaps are 19 and 23% wider. None of those was a one-electron level, or that of a hydroxyl's own search. The following tests are of the same methods in amorphous In–Ga–Zn oxides, and not in this film. At 34 sites r²SCAN's search was repeated with twice the effort and another seed. Of their 60 forms, 49 kept their energy within 0.05 eV. Seven came out lower, by up to 0.4 eV (about 30% of r²SCAN's gap), and four higher, by up to 0.75. Forms in five compositions were relaxed again in cells eight times as large, in r²SCAN at the lower cutoff and with no new search. Some bare vacancies then gave their electrons to the band, and fell by 0.4 to 1.5 eV (30% of r²SCAN's gap or more), so the small cell can hold forms that a film wouldn't. They were all three neutral ones whose filled level lay within 0.3 eV of the conduction edge, three of 13 from there to 0.7, and seven of nine at +1 within 0.6, but none of 13 deeper forms. With electrons kept at the defect, 39 levels moved by 0.05 eV (root mean square; 4% of that gap), and 81 formation energies by 0.06, but 20 others, in which more than five atoms move over 0.5 Å, by 0.18 (15%). Those tests were made before starts that rearrange the film were added at −1. With about twice the starts, that form's energy then stayed within 0.05 eV at 11 of 16 sites, fell at two, by up to 0.7 eV (about half of r²SCAN's gap), and rose at three, by up to 0.5. In cells eight times as large, 20 forms with two electrons trapped beside one H were relaxed again too. Five of the nine whose filled level lay over r²SCAN's conduction edge or within 0.3 eV of it gave them to the band, but none of 11 deeper ones. With their electrons kept, their levels moved by 0.05 eV (root mean square; 3% of r²SCAN's gap).", "lab_check": "Nothing that this method gives for defects in this film has been checked against measurements. Against six measured amorphous oxides with Sn or Mg, HSE06's gaps were on average 31% too narrow, and HISS's and DD-PBE0's 12 and 15% off (root mean squares). What follows is of the same method in oxides of In, Ga and Zn alone. We found no measured thermodynamic level or formation energy of this defect in an amorphous film, so those and their trends with composition are unchecked. In crystalline ZnO, r²SCAN makes H on an O site a shallow donor, as is observed. Five of hydrogen's harmonic wavenumbers in crystalline ZnO and In₂O₃ were 5.3% from measured ones in r²SCAN (root mean square, with the stretches' anharmonicity taken out), which just misses our bar of 5%. This defect's two were 8% low and 5% high. HSE06's gap of amorphous InGaZnO₄ is 21% under measured ones, and DD-PBE0's and HISS's are 8 to 9% over.", "cell": {"atoms": "In20 Ga10 Sn10 Zn20 O85", "side_Å": 12.06, "film's_density_g/cm³": 6.36}, "site": "cell 2, site 144 (In3), an O that was chosen at random, apart from its cell's others", "that_O_in_the_perfect_film": {"its_metals_(and_how_many_O_each_has)": "In at 2.07 Å (6 O), In at 2.07 Å (5 O), In at 2.09 Å (5 O)", "Bader_charge_e": -1.28, "electron's_potential_energy_over_the_mean_at_O_eV": 0.16, "atoms_within_3.5_Å_xyz": "O 0.00 0.00 0.00; In 1.31 1.49 0.59; In 0.60 -1.16 -1.60; In -1.81 -0.12 1.04; Zn 0.93 -1.98 1.52; O 1.77 -0.12 2.22; O -1.49 -1.27 -2.07; O -0.75 -1.23 2.50; O 0.89 2.59 -1.21; O 0.73 -2.93 -0.28; O -0.20 1.95 2.32; O 2.56 -0.22 -2.03; O -2.22 -2.41 0.55; O -3.45 -0.06 -0.21; O 3.34 0.89 0.35"}, "cell's_gap_eV": {"r²SCAN": 0.99, "HSE06": 2.07, "DD-PBE0": 2.85, "HISS": 2.99, "HSE06, relaxed": 2.17}, "calculated_static_permittivity_in_the_correction": 14.9, "charges": [{"charge": "+1", "starting_structures": "28", "hydrogen_is": "H on metal", "hydrogen": [{"nearest_O_Å": 2.646, "its_metals": "In at 1.78 Å (4 O), In at 2.19 Å (6 O)", "Bader_charge_e": -0.43}], "from_the_chosen_site_Å": 0.22, "film's_change": {"furthest_move": "Zn by 1.22 Å", "move_over_0.5_Å": "4 Zn, 6 O and 2 In", "bonds_broken": "5 In–O, 1 Sn–O and 9 Zn–O", "bonds_made": "5 In–O, 1 Ga–O, 1 Sn–O and 4 Zn–O"}, "atoms_within_3.5_Å_xyz": "H 0.00 0.00 0.00; In 0.45 -1.03 -1.38; In 1.06 1.59 1.06; O -0.87 1.48 2.01; O 1.37 -0.32 2.25; In -2.28 -0.01 1.47; O 0.73 2.50 -0.84; Zn 0.72 -2.07 1.65; O -1.68 -1.25 -1.91; O 0.55 -2.87 -0.16; O 2.43 -0.11 -1.84; O -1.12 -1.27 2.59; O 3.04 0.98 0.65; Zn 1.76 1.73 -2.38", "H's_wavenumbers_cm⁻¹": [1620, 678, 588], "formation_energy_eV": {"r²SCAN": 2.82, "HSE06": 2.74, "DD-PBE0": 3.07, "HISS": 3.16, "HSE06, relaxed": 2.73}, "of_which_the_images'_correction_in_r²SCAN_eV": 0.08, "to_add_for_a_free_energy_eV": {"note": "Those two gases can't be in equilibrium together. In H₂, water sets a far lower potential for O, which wasn't calculated."}}, {"charge": "0", "starting_structures": "7, of which 6 gave electrons to the conduction band", "no_form": "Its form gave its electrons to the conduction band at the full cutoff."}, {"charge": "−1", "starting_structures": "79, of which 44 gave electrons to the conduction band, 2 trapped their charge elsewhere in the film and 3 went to another place or bonding", "hydrogen_is": "H on metal", "hydrogen": [{"nearest_O_Å": 2.621, "its_metals": "In at 1.74 Å (4 O), In at 2.35 Å (5 O)", "Bader_charge_e": -0.4}], "trapped_electrons": {"of_the_highest_filled_level": "In with 4 O has 23% (and gains 0.72 e), In with 5 O has 13% (and gains 0.44 e)", "closest_of_those_metals": "In–In at 2.85 Å, against 3.51 in the perfect film"}, "from_the_chosen_site_Å": 1.62, "film's_change": {"furthest_move": "O by 0.43 Å"}, "atoms_within_3.5_Å_xyz": "H 0.00 0.00 0.00; In -0.82 -1.18 0.98; In 2.34 0.09 0.27; O 0.97 0.86 2.28; O -0.25 2.70 0.12; O 2.05 1.49 -1.32; O -0.32 -2.15 -1.94; O -2.62 -1.30 -0.14; O -1.98 0.17 2.16; In -0.91 2.00 2.07; In 1.86 -2.08 -1.51; O 0.40 -2.27 2.34; O -1.99 0.67 -2.55; In -3.26 0.54 -0.89", "H's_wavenumbers_cm⁻¹": [1717, 657, 552], "trapped_electrons'_Kohn–Sham_level_eV": {"r²SCAN": -0.06, "HSE06": -0.61, "DD-PBE0": -1.33, "HISS": -1.13, "HSE06, relaxed": -0.85}, "formation_energy_eV": {"r²SCAN": 4.54, "HSE06": 4.14, "DD-PBE0": 3.82, "HISS": 4.11, "HSE06, relaxed": 4.06}, "of_which_the_images'_correction_in_r²SCAN_eV": 0.1, "to_add_for_a_free_energy_eV": {"note": "Those two gases can't be in equilibrium together. In H₂, water sets a far lower potential for O, which wasn't calculated."}}], "level_(+1/−1)_from_the_conduction_edge_eV": {"r²SCAN": 0.86, "HSE06": 0.7, "DD-PBE0": 0.37, "HISS": 0.48, "HSE06, relaxed": 0.66}, "stable_charge_at_the_conduction_edge,_before_any_hop": {"r²SCAN": "+1", "HSE06": "+1", "DD-PBE0": "+1", "HISS": "+1", "HSE06, relaxed": "+1"}, "those_methods_agree_on_it": true, "formation_energy_of_this_site's_vacancy_with_no_H,_before_any_settling_elsewhere,_by_charge_eV": {"+2": {"r²SCAN": 2.73, "HSE06": 2.85, "DD-PBE0": 3.55, "HISS": 3.9, "HSE06, relaxed": 2.88}, "0": {"r²SCAN": 3.46, "HSE06": 3.18, "DD-PBE0": 3.21, "HISS": 3.5, "HSE06, relaxed": 3.16}}, "energy_of_filling_it_from_H₂,_for_each_H,_with_electrons_at_the_conduction_edge_eV": {"from charge 0 to +1": {"r²SCAN": -0.64, "HSE06": -0.44, "DD-PBE0": -0.13, "HISS": -0.34, "HSE06, relaxed": -0.42}, "from charge +2 to +1": {"r²SCAN": 0.1, "HSE06": -0.11, "DD-PBE0": -0.47, "HISS": -0.74, "HSE06, relaxed": -0.15}}, "notes": ["At charge +1, the film doesn't go back once the defect is undone, but in r²SCAN stays 0.16 eV over where it began.", "At charge −1, in r²SCAN, the highest filled level lies over the conduction edge or within 0.3 eV of it, so in a larger cell the band may take its electrons."], "note_on_the_runs": "A run of rough relaxations has up to four, with the time of all and the steps of the longest.", "run_times": ["rough r²SCAN relaxations of a search, in our DFT code, 46 runs (145 atoms): 72 to 1,520 s each on 4 vCPUs (AMD EPYC, Intel Xeon).", "relaxations with a learned potential, and not DFT, 2 runs (145 atoms): 5 to 8 s each on one shared H100.", "r²SCAN relaxation and single point, in our DFT code, 5 runs (145 atoms): 127 to 593 s each on 8 vCPUs (AMD EPYC, AMD EPYC 9755, Intel Xeon).", "single points in HSE06, DD-PBE0, HISS, with the search for lower states, in our DFT code, 4 runs (145 atoms): 37 to 65 s each on one H100.", "HSE06 relaxation and single point, in our DFT code, 4 runs (145 atoms): 24 to 39 s each on one H100.", "r²SCAN force constants by finite differences, in our DFT code, 3 runs (145 atoms): 167 to 207 s each on 8 vCPUs (AMD EPYC 9755).", "the molecule O₂ in each method, in our DFT code (2 atoms): 82 s on one H200.", "the molecule H₂ in each method, in our DFT code (2 atoms): 61 s on one H200.", "single points in r²SCAN, HSE06, DD-PBE0, HISS, with the search for lower states, in our DFT code (145 atoms): 93 s on one H100.", "single points in HSE06, with the search for lower states, in our DFT code (145 atoms): 31 s on one H100."]}